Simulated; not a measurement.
{"series": "Ions by the loss of F from MHF2Cl, in the gas", "what_changes": "the central atom, M", "about": "These values are gathered from the members' own records, and the series may have further members that aren't given here. A pair of members is compared in the methods that have both. The methods disagree on it if two put it in opposite orders, each by more than any stated margin, and it's otherwise too close to tell if one is within that margin. Signs are counted likewise. A percentage is null where the mean size is within the margin. Agreement between methods doesn't show that they're right.", "quantities": [{"quantity": "the threshold at 0 K of dissociative attachment, with the electron on what is lost, in eV", "methods_and_checks": ["A threshold is the least energy that an electron has to bring for the parts at rest, with no barrier or resonance calculated, and a negative one means that the step gives out energy. Single points in PySCF, in a triple-zeta basis with diffuse functions (quadruple zeta for CCSD(T)), on ωB97X-D3(BJ) structures, with a shared spin–orbit shift and, unless the value is vertical, zero-point energy. A member may never have been made. Each ion has the lowest form that any start reached. Other isomers weren't searched for, and may lie lower. Thresholds of attachment aren't checked against measurements."], "members": [{"member": "e⁻ + CHF2Cl → CHFCl + F⁻", "ωB97M-V": 1.74, "PBE0-D3(BJ)": 1.68, "r²SCAN-D4": 1.61, "B2GP-PLYP-D3(BJ)": 1.59, "CCSD(T)": 1.7}, {"member": "e⁻ + SiHF2Cl → SiHFCl + F⁻", "ωB97M-V": 3.5, "PBE0-D3(BJ)": 3.33, "r²SCAN-D4": 3.37, "B2GP-PLYP-D3(BJ)": 3.42, "CCSD(T)": 3.55}, {"member": "e⁻ + GeHF2Cl → GeHFCl + F⁻", "ωB97M-V": 2.0, "PBE0-D3(BJ)": 1.98, "r²SCAN-D4": 2.0, "B2GP-PLYP-D3(BJ)": 2.03, "CCSD(T)": 2.15}], "agreement": {"margin": 0.05, "all methods": {"on_each_member's_sign": {"agree": 3, "disagree": 0}, "on_each_pair's_order": {"agree": 3, "disagree": 0}}, "PBE0-D3(BJ) against ωB97M-V": {"on_each_member's_sign": {"agree": 3, "disagree": 0}, "on_each_pair's_order": {"agree": 3, "disagree": 0}, "mean_difference": -0.0833, "mean_absolute_difference_as_percent_of_the_mean_size": 3.5, "mean_absolute_difference_in_changes_between_members_as_percent_of_their_mean_size": 8.5}, "r²SCAN-D4 against ωB97M-V": {"on_each_member's_sign": {"agree": 3, "disagree": 0}, "on_each_pair's_order": {"agree": 3, "disagree": 0}, "mean_difference": -0.0867, "mean_absolute_difference_as_percent_of_the_mean_size": 3.6, "mean_absolute_difference_in_changes_between_members_as_percent_of_their_mean_size": 7.4}, "B2GP-PLYP-D3(BJ) against ωB97M-V": {"on_each_member's_sign": {"agree": 3, "disagree": 0}, "on_each_pair's_order": {"agree": 3, "disagree": 0}, "mean_difference": -0.0667, "mean_absolute_difference_as_percent_of_the_mean_size": 3.6, "mean_absolute_difference_in_changes_between_members_as_percent_of_their_mean_size": 10.2}, "CCSD(T) against ωB97M-V": {"on_each_member's_sign": {"agree": 3, "disagree": 0}, "on_each_pair's_order": {"agree": 3, "disagree": 0}, "mean_difference": 0.0533, "mean_absolute_difference_as_percent_of_the_mean_size": 3.3, "mean_absolute_difference_in_changes_between_members_as_percent_of_their_mean_size": 10.8}}}, {"quantity": "the threshold at 0 K of dissociative ionisation, in eV", "methods_and_checks": ["A threshold is the least energy that an electron has to bring for the parts at rest, with no barrier or resonance calculated, and a negative one means that the step gives out energy. Single points in PySCF, in a triple-zeta basis with diffuse functions (quadruple zeta for CCSD(T)), on ωB97X-D3(BJ) structures, with a shared spin–orbit shift and, unless the value is vertical, zero-point energy. A member may never have been made. Each ion has the lowest form that any start reached. Other isomers weren't searched for, and may lie lower. The check that follows covers only the members that are marked as within it. On 16 measured thresholds of dissociative ionisation (of halomethanes, three hydrides and three carbonyls), ωB97M-V is off by a mean of 0.25 eV (2.1%), which passes the limit of 3% that was set beforehand, as do its trends."], "members": [{"member": "e⁻ + CHF2Cl → CHFCl⁺ + F + 2 e⁻", "note": "It's within the check.", "ωB97M-V": 13.4, "PBE0-D3(BJ)": 13.4, "r²SCAN-D4": 13.42, "B2GP-PLYP-D3(BJ)": 13.36, "CCSD(T)": 13.46}, {"member": "e⁻ + SiHF2Cl → SiHFCl⁺ + F + 2 e⁻", "ωB97M-V": 14.76, "PBE0-D3(BJ)": 14.7, "r²SCAN-D4": 14.84, "B2GP-PLYP-D3(BJ)": 14.77, "CCSD(T)": 14.89}, {"member": "e⁻ + GeHF2Cl → GeHFCl⁺ + F + 2 e⁻", "ωB97M-V": 13.83, "PBE0-D3(BJ)": 13.76, "r²SCAN-D4": 13.91, "B2GP-PLYP-D3(BJ)": 13.86, "CCSD(T)": 13.96}], "agreement": {"margin": 0.05, "all methods": {"on_each_member's_sign": {"agree": 3, "disagree": 0}, "on_each_pair's_order": {"agree": 3, "disagree": 0}}, "PBE0-D3(BJ) against ωB97M-V": {"on_each_member's_sign": {"agree": 3, "disagree": 0}, "on_each_pair's_order": {"agree": 3, "disagree": 0}, "mean_difference": -0.0433, "mean_absolute_difference_as_percent_of_the_mean_size": 0.3, "mean_absolute_difference_in_changes_between_members_as_percent_of_their_mean_size": 5.1}, "r²SCAN-D4 against ωB97M-V": {"on_each_member's_sign": {"agree": 3, "disagree": 0}, "on_each_pair's_order": {"agree": 3, "disagree": 0}, "mean_difference": 0.06, "mean_absolute_difference_as_percent_of_the_mean_size": 0.4, "mean_absolute_difference_in_changes_between_members_as_percent_of_their_mean_size": 4.4}, "B2GP-PLYP-D3(BJ) against ωB97M-V": {"on_each_member's_sign": {"agree": 3, "disagree": 0}, "on_each_pair's_order": {"agree": 3, "disagree": 0}, "mean_difference": 0.0, "mean_absolute_difference_as_percent_of_the_mean_size": 0.2, "mean_absolute_difference_in_changes_between_members_as_percent_of_their_mean_size": 5.1}, "CCSD(T) against ωB97M-V": {"on_each_member's_sign": {"agree": 3, "disagree": 0}, "on_each_pair's_order": {"agree": 3, "disagree": 0}, "mean_difference": 0.107, "mean_absolute_difference_as_percent_of_the_mean_size": 0.8, "mean_absolute_difference_in_changes_between_members_as_percent_of_their_mean_size": 5.1}}}, {"quantity": "the threshold at 0 K of dissociative attachment, with the electron on what remains, in eV", "methods_and_checks": ["A threshold is the least energy that an electron has to bring for the parts at rest, with no barrier or resonance calculated, and a negative one means that the step gives out energy. Single points in PySCF, in a triple-zeta basis with diffuse functions (quadruple zeta for CCSD(T)), on ωB97X-D3(BJ) structures, with a shared spin–orbit shift and, unless the value is vertical, zero-point energy. A member may never have been made. Each ion has the lowest form that any start reached. Other isomers weren't searched for, and may lie lower. Thresholds of attachment aren't checked against measurements."], "members": [{"member": "e⁻ + CHF2Cl → CHFCl⁻ + F", "ωB97M-V": 3.91, "PBE0-D3(BJ)": 3.99, "r²SCAN-D4": 3.97, "B2GP-PLYP-D3(BJ)": 3.91, "CCSD(T)": 3.9}, {"member": "e⁻ + SiHF2Cl → SiHFCl⁻ + F", "ωB97M-V": 4.68, "PBE0-D3(BJ)": 4.6, "r²SCAN-D4": 4.8, "B2GP-PLYP-D3(BJ)": 4.81, "CCSD(T)": 4.83}, {"member": "e⁻ + GeHF2Cl → GeHFCl⁻ + F", "ωB97M-V": 2.46, "PBE0-D3(BJ)": 2.44, "r²SCAN-D4": 2.56, "B2GP-PLYP-D3(BJ)": 2.59, "CCSD(T)": 2.64}], "agreement": {"margin": 0.05, "all methods": {"on_each_member's_sign": {"agree": 3, "disagree": 0}, "on_each_pair's_order": {"agree": 3, "disagree": 0}}, "PBE0-D3(BJ) against ωB97M-V": {"on_each_member's_sign": {"agree": 3, "disagree": 0}, "on_each_pair's_order": {"agree": 3, "disagree": 0}, "mean_difference": -0.00667, "mean_absolute_difference_as_percent_of_the_mean_size": 1.6, "mean_absolute_difference_in_changes_between_members_as_percent_of_their_mean_size": 7.2}, "r²SCAN-D4 against ωB97M-V": {"on_each_member's_sign": {"agree": 3, "disagree": 0}, "on_each_pair's_order": {"agree": 3, "disagree": 0}, "mean_difference": 0.0933, "mean_absolute_difference_as_percent_of_the_mean_size": 2.5, "mean_absolute_difference_in_changes_between_members_as_percent_of_their_mean_size": 2.7}, "B2GP-PLYP-D3(BJ) against ωB97M-V": {"on_each_member's_sign": {"agree": 3, "disagree": 0}, "on_each_pair's_order": {"agree": 3, "disagree": 0}, "mean_difference": 0.0867, "mean_absolute_difference_as_percent_of_the_mean_size": 2.4, "mean_absolute_difference_in_changes_between_members_as_percent_of_their_mean_size": 5.9}, "CCSD(T) against ωB97M-V": {"on_each_member's_sign": {"agree": 3, "disagree": 0}, "on_each_pair's_order": {"agree": 3, "disagree": 0}, "mean_difference": 0.107, "mean_absolute_difference_as_percent_of_the_mean_size": 3.1, "mean_absolute_difference_in_changes_between_members_as_percent_of_their_mean_size": 8.6}}}]}